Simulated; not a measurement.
{"subject": "Diffusion of N along the Σ5 (310)[001] symmetric tilt boundary of Au (fcc)", "series": ["Solutes and the host's own atoms diffusing along the Σ5 (310)[001] symmetric tilt boundary of Au (fcc), in which the moving element changes", "Diffusion of N along grain boundaries of Au (fcc), in which the boundary changes", "Diffusion of N along the Σ5 (310)[001] symmetric tilt boundary of metals, in which the host changes"], "method": "Plane-wave PAW r²SCAN, at a cutoff of 510 eV, with no spin–orbit coupling, zero-point energy, tunnelling or entropy. The periodic cell has 74 sites and one defect, 7.7 Å from its images. Its size is fixed, as are the atoms at its second boundary, 12.4 Å away. The perfect crystal's cell has 108 sites, and meshes that are about as dense. A learned potential proposed the defect's forms and the hops between them, some of several atoms at once, within about 4.5 Å of the boundary. An optimiser of ours then relaxed on r²SCAN's forces the forms that might be lowest, and the forms and saddles of the lowest routes, aiming at 0.03 eV/Å, on 6 k-points and with a Gaussian smearing of 0.25 eV. Those runs had no spin. Hops in which atoms pass from site to site in a ring round the cell were left out. Each relaxed hop was traced from end to end, in steps that move no atom by more than about 1 Å, so a short one may have no points but its ends and its top. No frequencies were calculated. Each energy is a single point on 43 k-points, with a search for lower electronic states, extrapolated from a smearing of 0.15 eV. There the program solves a few k-points and interpolates to the rest, and the search's trials take a coarser mesh. The other methods are such single points on r²SCAN's deciding structures, on 43 k-points, scaled to their own volume of Au: PBEsol (480 eV, lengths × 0.9893) and RPBE (480 eV, lengths × 1.0183). Lengths, charges and moments are r²SCAN's. A route is a chain of hops that carries N on without end, at least partly along the named direction, and its migration barrier is its highest point over that defect's lowest form. Each activation energy counts from the lowest state in its own cell, so where the boundary binds the mover it can have a higher one than the crystal and still carry more. An activation energy adds the cost of forming that defect from the lowest state of N in the same cell, with the host's atoms taken from or given to the perfect crystal. N was made to travel only as an interstitial.", "known_errors": "In random cases without a gap, a second search, twice as hard and on another potential, changed the easiest direction's value by 0.03 eV on average (2% of the mean value), and by over 0.1 eV in 4 of 32, and the other direction's by 0.02 eV on average (1% of the mean value), and by over 0.1 eV in 3 of 32. In tests, mostly of metals' grain boundaries, a new search in a cell of about twice the area changed the easiest direction's value by 0.15 eV on average (8% of the mean value), and by over 0.1 eV in 7 of 12, and the other direction's by 0.13 eV on average (6% of the mean value), and by over 0.1 eV in 3 of 11. One ordered boundary or interface at 0 K isn't a real one, which is more disordered and has many routes.", "lab_check": "This sort missed its lab check, of activation energies in metals. Differences between guests in one metal were off by 0.41 eV, or 148% of their measured size. Differences between metals' self-diffusion were off by 0.50 eV, or 54% of their measured size. Most guests' measurements are of the triple product, which includes segregation, and were compared with the route's top over the guest in the perfect crystal. The median of three of our higher-energy boundaries stood for a polycrystal. Each was taken in its easiest direction, though a real polycrystal needs the harder ones too.", "clean_boundary": {"method": "r²SCAN", "crystal": "fcc", "sigma": 5, "disorientation_deg": 36.87, "energy_J_m2": 0.393, "excess_volume_A": 0.33, "work_of_separation_J_m2": 1.78, "roomiest_hole_radius_A": 2.22, "roomiest_hole_radius_in_the_bulk_A": 2.06, "repeat_in_coincidence_cells": 2, "found_by": "A search of 6,749 trials on interatomic potentials, ranked by the learned PET-MAD, varied the grains' slide, the boundary's number of atoms and its repeat, at the crystal's composition. r²SCAN relaxed the lowest candidates, and this is the lowest of those that ended soundly, or the simplest that ties with it. Another form lies within 3% of its energy."}, "in_the_perfect_crystal": [{"defect": "N on a site", "searched": {"PET-MAD": {"starts": 5, "forms": 1}, "r²SCAN": {"forms": 1}}, "forms": [{"form": "A", "N": {"neighbours_A": {"Au": [2.08, 2.08, 2.09]}, "next_atom_beyond_those_A": 3.19, "Voronoi_volume_A3": 16.3, "from_the_nearest_Au_site_A": 1.33, "Bader_charge_e": -0.69}, "over_the_lowest_form_eV": {"r²SCAN": 0.0}}], "lowest_form_over_the_lowest_state_of_N_here_eV": {"r²SCAN": 0.34, "PBEsol": 0.34, "RPBE": 0.25}}, {"defect": "N as an interstitial", "searched": {"PET-MAD": {"starts": 23, "forms": 2, "paths": 8}, "r²SCAN": {"forms": 2, "paths": 1}}, "forms": [{"form": "A", "N": {"neighbours_A": {"Au": [2.07, 2.07, 2.07, 2.07]}, "next_atom_beyond_those_A": 3.42, "Voronoi_volume_A3": 13.1, "Bader_charge_e": -0.8}, "over_the_lowest_form_eV": {"r²SCAN": 0.0}}, {"form": "B", "N": {"neighbours_A": {"Au": [2.24, 2.24, 2.24, 2.24, 2.24, 2.24]}, "next_atom_beyond_those_A": 3.56, "Voronoi_volume_A3": 11.2, "Bader_charge_e": -0.85}, "over_the_lowest_form_eV": {"r²SCAN": 0.54}}], "lowest_form_over_the_lowest_state_of_N_here_eV": {"r²SCAN": 0.0, "PBEsol": 0.0, "RPBE": 0.0}, "main_hops": [{"hop": 1, "between_forms": ["A", "B"], "atoms_that_move_A": [["N", 1.79]], "N_at_the_top": {"neighbours_A": {"Au": [2.07, 2.08, 2.08]}, "next_atom_beyond_those_A": 2.62, "Voronoi_volume_A3": 12.3, "Bader_charge_e": -0.8}, "top_over_its_two_ends_eV": {"r²SCAN": [0.72, 0.18]}, "top_over_the_lowest_form_eV": {"r²SCAN": 0.72}}], "lowest_route_in_any_direction": {"hops_in_a_repeat": 2, "repeat_A": 2.91, "highest_hop": 1, "migration_barrier_eV": {"r²SCAN": 0.72, "PBEsol": 0.73, "RPBE": 0.66}}}], "at_the_boundary": [{"defect": "N on a site", "searched": {"PET-MAD": {"starts": 42, "forms": 26}, "r²SCAN": {"forms": 2}}, "forms": [{"form": "A", "N": {"height_A": 2.77, "neighbours_A": {"Au": [2.09, 2.13, 2.14, 2.14]}, "next_atom_beyond_those_A": 3.15, "Voronoi_volume_A3": 14.0, "from_the_nearest_Au_site_A": 1.49, "Bader_charge_e": -0.76}, "host_atoms_well_off_their_sites": 4, "over_the_lowest_form_eV": {"r²SCAN": 0.0}}, {"form": "B", "N": {"height_A": 1.0, "neighbours_A": {"Au": [2.08, 2.1, 2.12, 2.14]}, "next_atom_beyond_those_A": 3.1, "Voronoi_volume_A3": 13.6, "from_the_nearest_Au_site_A": 1.13, "Bader_charge_e": -0.77}, "over_the_lowest_form_eV": {"r²SCAN": 0.13}}], "lowest_form_over_the_lowest_state_of_N_here_eV": {"r²SCAN": 0.07, "PBEsol": 0.01, "RPBE": 0.06}}, {"defect": "N as an interstitial", "searched": {"PET-MAD": {"starts": 171, "forms": 129, "paths": 1176}, "r²SCAN": {"forms": 60, "paths": 23, "further_tops_looked_at": 98}}, "forms": [{"form": "A", "N": {"height_A": 0.35, "neighbours_A": {"Au": [2.08, 2.1, 2.1, 2.11]}, "next_atom_beyond_those_A": 3.25, "Voronoi_volume_A3": 14.0, "Bader_charge_e": -0.76}, "host_atoms_well_off_their_sites": 2, "over_the_lowest_form_eV": {"r²SCAN": 0.0}}, {"form": "B", "N": {"height_A": 0.35, "neighbours_A": {"Au": [2.08, 2.1, 2.1, 2.11]}, "next_atom_beyond_those_A": 3.23, "Voronoi_volume_A3": 14.1, "Bader_charge_e": -0.77}, "host_atoms_well_off_their_sites": 2, "over_the_lowest_form_eV": {"r²SCAN": 0.0}}, {"form": "C", "N": {"height_A": 0.4, "neighbours_A": {"Au": [2.08, 2.1, 2.1, 2.11]}, "next_atom_beyond_those_A": 3.23, "Voronoi_volume_A3": 14.0, "Bader_charge_e": -0.77}, "host_atoms_well_off_their_sites": 4, "over_the_lowest_form_eV": {"r²SCAN": 0.0}}, {"form": "D", "N": {"height_A": 0.4, "neighbours_A": {"Au": [2.08, 2.09, 2.1, 2.11]}, "next_atom_beyond_those_A": 3.24, "Voronoi_volume_A3": 14.0, "Bader_charge_e": -0.77}, "over_the_lowest_form_eV": {"r²SCAN": 0.01}}, {"form": "E", "N": {"height_A": 0.34, "neighbours_A": {"Au": [2.08, 2.1, 2.1, 2.11]}, "next_atom_beyond_those_A": 3.22, "Voronoi_volume_A3": 14.0, "Bader_charge_e": -0.77}, "host_atoms_well_off_their_sites": 2, "over_the_lowest_form_eV": {"r²SCAN": 0.01}}, {"form": "F", "N": {"height_A": 2.91, "neighbours_A": {"Au": [2.07, 2.13, 2.14, 2.15]}, "next_atom_beyond_those_A": 2.95, "Voronoi_volume_A3": 13.5, "Bader_charge_e": -0.76}, "host_atoms_well_off_their_sites": 2, "over_the_lowest_form_eV": {"r²SCAN": 0.31}}, {"form": "G", "N": {"height_A": 0.81, "neighbours_A": {"Au": [2.16, 2.18, 2.18, 2.19, 2.33]}, "next_atom_beyond_those_A": 3.29, "Voronoi_volume_A3": 13.1, "Bader_charge_e": -0.78}, "over_the_lowest_form_eV": {"r²SCAN": 0.35}}, {"form": "H", "N": {"height_A": 2.51, "neighbours_A": {"Au": [2.06, 2.07, 2.07, 2.11]}, "next_atom_beyond_those_A": 3.27, "Voronoi_volume_A3": 13.2, "Bader_charge_e": -0.78}, "host_atoms_well_off_their_sites": 2, "over_the_lowest_form_eV": {"r²SCAN": 0.38}}, {"form": "I", "N": {"height_A": 1.21, "neighbours_A": {"Au": [2.08, 2.13, 2.14, 2.23]}, "next_atom_beyond_those_A": 2.74, "Voronoi_volume_A3": 13.0, "Bader_charge_e": -0.76}, "host_atoms_well_off_their_sites": 2, "over_the_lowest_form_eV": {"r²SCAN": 0.4}}, {"form": "J", "N": {"height_A": 1.21, "neighbours_A": {"Au": [2.08, 2.13, 2.14, 2.23]}, "next_atom_beyond_those_A": 2.74, "Voronoi_volume_A3": 13.0, "Bader_charge_e": -0.76}, "host_atoms_well_off_their_sites": 2, "over_the_lowest_form_eV": {"r²SCAN": 0.41}}, {"form": "K", "N": {"height_A": 1.37, "neighbours_A": {"Au": [2.12, 2.19, 2.21, 2.27, 2.29]}, "next_atom_beyond_those_A": 3.25, "Voronoi_volume_A3": 13.1, "Bader_charge_e": -0.77}, "host_atoms_well_off_their_sites": 3, "over_the_lowest_form_eV": {"r²SCAN": 0.44}}, {"form": "L", "N": {"height_A": 0.82, "neighbours_A": {"Au": [2.16, 2.23, 2.28, 2.32, 2.33]}, "next_atom_beyond_those_A": 2.86, "Voronoi_volume_A3": 13.0, "Bader_charge_e": -0.76}, "host_atoms_well_off_their_sites": 2, "over_the_lowest_form_eV": {"r²SCAN": 0.46}}, {"form": "M", "N": {"height_A": 1.27, "neighbours_A": {"Au": [2.07, 2.12, 2.14, 2.18]}, "next_atom_beyond_those_A": 3.01, "Voronoi_volume_A3": 14.2, "Bader_charge_e": -0.74}, "host_atoms_well_off_their_sites": 2, "over_the_lowest_form_eV": {"r²SCAN": 0.47}}, {"form": "N", "N": {"height_A": 0.81, "neighbours_A": {"Au": [2.15, 2.21, 2.28, 2.31, 2.33]}, "next_atom_beyond_those_A": 2.92, "Voronoi_volume_A3": 13.0, "Bader_charge_e": -0.76}, "host_atoms_well_off_their_sites": 2, "over_the_lowest_form_eV": {"r²SCAN": 0.47}}, {"form": "O", "N": {"height_A": 1.6, "neighbours_A": {"Au": [2.12, 2.18, 2.19, 2.21, 2.26]}, "next_atom_beyond_those_A": 3.02, "Voronoi_volume_A3": 12.4, "Bader_charge_e": -0.79}, "over_the_lowest_form_eV": {"r²SCAN": 0.48}}], "lowest_form_over_the_lowest_state_of_N_here_eV": {"r²SCAN": 0.0, "PBEsol": 0.0, "RPBE": 0.0}, "main_hops": [{"hop": 1, "between_forms": ["D", "N"], "atoms_that_move_A": [["N", 1.39], ["Au", 0.87]], "N_at_the_top": {"height_A": 0.6, "neighbours_A": {"Au": [2.09, 2.11, 2.12]}, "next_atom_beyond_those_A": 2.59, "Voronoi_volume_A3": 14.0, "Bader_charge_e": -0.74}, "top_over_its_two_ends_eV": {"r²SCAN": [0.53, 0.07]}, "top_over_the_lowest_form_eV": {"r²SCAN": 0.54}}, {"hop": 2, "between_forms": ["C", "L"], "atoms_that_move_A": [["N", 1.43], ["Au", 0.93]], "N_at_the_top": {"height_A": 0.58, "neighbours_A": {"Au": [2.1, 2.1, 2.12]}, "next_atom_beyond_those_A": 2.56, "Voronoi_volume_A3": 14.0, "Bader_charge_e": -0.74}, "top_over_its_two_ends_eV": {"r²SCAN": [0.54, 0.08]}, "top_over_the_lowest_form_eV": {"r²SCAN": 0.54}}, {"hop": 3, "between_forms": ["E", "A"], "atoms_that_move_A": [["N", 2.05]], "N_at_the_top": {"height_A": 0.19, "neighbours_A": {"Au": [2.09, 2.11, 2.12]}, "next_atom_beyond_those_A": 2.56, "Voronoi_volume_A3": 14.0, "Bader_charge_e": -0.74}, "top_over_its_two_ends_eV": {"r²SCAN": [0.53, 0.54]}, "top_over_the_lowest_form_eV": {"r²SCAN": 0.54}}, {"hop": 4, "between_forms": ["B", "D"], "atoms_that_move_A": [["N", 2.06], ["Au", 1.14]], "N_at_the_top": {"height_A": 0.17, "neighbours_A": {"Au": [2.09, 2.11, 2.12]}, "next_atom_beyond_those_A": 2.57, "Voronoi_volume_A3": 14.0, "Bader_charge_e": -0.74}, "top_over_its_two_ends_eV": {"r²SCAN": [0.54, 0.54]}, "top_over_the_lowest_form_eV": {"r²SCAN": 0.54}}, {"hop": 5, "between_forms": ["G", "O"], "atoms_that_move_A": [["N", 2.21]], "N_at_the_top": {"height_A": 1.57, "neighbours_A": {"Au": [2.1, 2.13, 2.14, 2.22, 2.61]}, "next_atom_beyond_those_A": 3.11, "Voronoi_volume_A3": 13.1, "Bader_charge_e": -0.78}, "top_over_its_two_ends_eV": {"r²SCAN": [0.28, 0.15]}, "top_over_the_lowest_form_eV": {"r²SCAN": 0.63}}, {"hop": 6, "between_forms": ["H", "K"], "atoms_that_move_A": [["N", 1.37], ["Au", 1.22]], "N_at_the_top": {"height_A": 2.04, "neighbours_A": {"Au": [2.07, 2.08, 2.09, 2.48, 2.52]}, "next_atom_beyond_those_A": 3.12, "Voronoi_volume_A3": 13.1, "Bader_charge_e": -0.78}, "top_over_its_two_ends_eV": {"r²SCAN": [0.28, 0.21]}, "top_over_the_lowest_form_eV": {"r²SCAN": 0.65}}, {"hop": 7, "between_forms": ["I", "J"], "atoms_that_move_A": [["N", 1.84]], "N_at_the_top": {"height_A": 1.02, "neighbours_A": {"Au": [2.1, 2.17, 2.23, 2.27]}, "next_atom_beyond_those_A": 2.57, "Voronoi_volume_A3": 12.7, "Bader_charge_e": -0.76}, "top_over_its_two_ends_eV": {"r²SCAN": [0.29, 0.28]}, "top_over_the_lowest_form_eV": {"r²SCAN": 0.69}}, {"hop": 8, "between_forms": ["F", "M"], "atoms_that_move_A": [["N", 1.67], ["Au", 0.81]], "N_at_the_top": {"height_A": 1.8, "neighbours_A": {"Au": [2.05, 2.11, 2.13, 2.55, 2.61]}, "next_atom_beyond_those_A": 3.2, "Voronoi_volume_A3": 14.2, "Bader_charge_e": -0.75}, "top_over_its_two_ends_eV": {"r²SCAN": [0.38, 0.23]}, "top_over_the_lowest_form_eV": {"r²SCAN": 0.7}}], "lowest_route_along_[001]": {"highest_hop": 4, "migration_barrier_eV": {"r²SCAN": 0.54, "PBEsol": 0.47, "RPBE": 0.52}}, "lowest_route_along_[1-30]": {"highest_hop": 8, "migration_barrier_eV": {"r²SCAN": 0.7, "PBEsol": 0.71, "RPBE": 0.66}}}], "result": {"in the perfect crystal": {"carried_in_r²SCAN_by": "N as an interstitial", "activation_energy_eV": {"r²SCAN": 0.72, "PBEsol": 0.73, "RPBE": 0.66}}, "along [001]": {"carried_in_r²SCAN_by": "N as an interstitial", "activation_energy_eV": {"r²SCAN": 0.54, "PBEsol": 0.47, "RPBE": 0.52}}, "along [1-30]": {"carried_in_r²SCAN_by": "N as an interstitial", "activation_energy_eV": {"r²SCAN": 0.7, "PBEsol": 0.71, "RPBE": 0.66}}, "segregation_energy_eV_negative_if_bound": {"r²SCAN": -0.71, "PBEsol": -0.87, "RPBE": -0.64}, "easiest_top_over_the_lowest_state_in_the_perfect_crystal_eV": {"r²SCAN": -0.17, "PBEsol": -0.39, "RPBE": -0.12}, "easiest_direction_less_the_perfect_crystal_eV": {"r²SCAN": -0.18, "PBEsol": -0.26, "RPBE": -0.14}, "agreement": "The methods agree on the sign. In r²SCAN, PBEsol and RPBE the activation energy is lower along the boundary. They span 0.12 eV, or 46% of the largest.", "with_the_segregation_energy_counted": {"about": "That difference plus the segregation energy is the change in the activation energy of the flux of N, while it's dilute and in equilibrium with the perfect crystal. A strongly bound one soon fills its sites, and then gains less.", "easiest_direction_less_the_perfect_crystal_eV": {"r²SCAN": -0.89, "PBEsol": -1.13, "RPBE": -0.78}, "agreement": "The methods agree on the sign. In r²SCAN, PBEsol and RPBE that flux has a lower activation energy along the boundary. They span 0.35 eV, or 31% of the largest."}, "log10_rates": {"about": "The common logarithm of (kT/h) exp(−E/kT), per second, with that activation energy as E. The prefactor is assumed, and entropies and correlation are left out, so it may be off by a few powers of ten.", "at_100_C": {"easiest direction": {"r²SCAN": 5.6, "PBEsol": 6.5, "RPBE": 5.9, "spread": 0.9}, "perfect crystal": {"r²SCAN": 3.2, "PBEsol": 3.0, "RPBE": 4.0, "spread": 1.0}}, "at_400_C": {"easiest direction": {"r²SCAN": 9.1, "PBEsol": 9.6, "RPBE": 9.3, "spread": 0.5}, "perfect crystal": {"r²SCAN": 7.8, "PBEsol": 7.7, "RPBE": 8.2, "spread": 0.5}}}}, "structures": {"of": "N as an interstitial, at the boundary, relaxed in r²SCAN", "cell_A": [[4.1245, 6.5214, 0.0], [-4.1245, 6.5214, 0.0], [0.0, 0.0, 24.7819]], "boundary_at_z_A": 12.39, "symbols": "Au Au Au Au Au Au Au Au Au Au Au Au Au Au Au Au Au Au Au Au Au Au Au Au Au Au Au Au Au Au Au Au Au Au Au Au Au Au Au Au Au Au Au Au Au Au Au Au Au Au Au Au Au Au Au Au Au Au Au Au Au Au Au Au Au Au Au Au Au Au Au Au Au Au N", "lowest_form_A": [[1.03, 4.71, 0.21], [-3.1, 6.75, 0.44], [-1.19, 8.83, 0.66], [-0.87, 2.31, 0.67], [1.03, 7.2, 1.32], [3.19, 5.26, 1.93], [-1.13, 5.27, 1.93], [3.11, 7.11, 22.86], [-1.05, 7.11, 22.86], [1.03, 2.49, 23.34], [1.03, 8.75, 23.65], [-0.49, 11.14, 24.03], [-1.59, 4.63, 24.04], [1.03, 9.79, 2.4], [1.03, 3.2, 2.58], [-1.05, 7.81, 3.25], [3.11, 7.8, 3.25], [-3.1, 5.88, 3.82], [1.03, 5.85, 3.85], [-1.06, 3.91, 4.46], [-1.02, 10.44, 4.47], [1.02, 8.5, 5.15], [1.02, 1.96, 5.15], [-1.03, 6.53, 5.79], [3.08, 6.53, 5.8], [1.02, 4.58, 6.42], [1.01, 11.1, 6.43], [-1.05, 2.65, 7.06], [-1.04, 9.15, 7.08], [-3.09, 7.18, 7.7], [1.0, 7.18, 7.79], [3.03, 5.25, 8.38], [-1.01, 5.26, 8.35], [1.02, 3.29, 9.02], [0.96, 9.76, 9.06], [3.08, 7.86, 9.61], [-1.04, 7.81, 9.68], [-3.14, 5.85, 10.29], [1.15, 6.3, 10.72], [-1.12, 10.63, 10.92], [-1.13, 3.94, 10.8], [1.02, 1.76, 11.52], [2.5, 8.25, 12.39], [-0.44, 8.39, 12.39], [3.19, 5.93, 13.73], [1.28, 3.96, 13.17], [1.02, 10.75, 12.81], [-1.12, 5.99, 13.64], [-3.09, 7.85, 14.32], [1.06, 7.66, 14.59], [-1.05, 3.21, 14.85], [-0.93, 9.71, 14.96], [1.02, 5.1, 15.71], [-3.05, 5.14, 15.61], [3.16, 7.13, 16.37], [-1.08, 7.12, 16.32], [1.05, 9.11, 16.98], [1.03, 2.56, 16.96], [-1.03, 4.5, 17.58], [-1.02, 11.04, 17.58], [1.03, 6.5, 18.23], [-3.08, 6.46, 18.28], [-1.01, 8.46, 18.92], [-1.04, 1.94, 18.93], [1.03, 10.37, 19.53], [1.03, 3.9, 19.56], [3.02, 5.85, 20.17], [-0.96, 5.85, 20.18], [-3.09, 7.88, 20.78], [1.03, 7.81, 20.92], [-0.99, 9.77, 21.57], [-1.07, 3.25, 21.58], [-3.09, 5.32, 21.88], [1.03, 5.22, 22.24], [0.0, 5.18, 12.04]], "top_of_the_easiest_route_A": [[1.03, 4.71, 0.21], [-3.1, 6.75, 0.44], [-1.19, 8.83, 0.66], [-0.87, 2.31, 0.67], [1.03, 7.2, 1.32], [3.19, 5.26, 1.93], [-1.13, 5.27, 1.93], [3.11, 7.11, 22.86], [-1.05, 7.11, 22.86], [1.03, 2.49, 23.34], [1.03, 8.75, 23.65], [-0.49, 11.14, 24.03], [-1.59, 4.63, 24.04], [1.03, 9.78, 2.41], [1.04, 3.18, 2.58], [-1.04, 7.78, 3.24], [3.13, 7.78, 3.24], [-3.09, 5.82, 3.84], [1.04, 5.8, 3.84], [-1.03, 3.85, 4.46], [-0.99, 10.37, 4.48], [1.04, 8.42, 5.14], [1.06, 1.88, 5.15], [-1.0, 6.42, 5.78], [3.1, 6.44, 5.78], [1.07, 4.45, 6.43], [1.07, 10.98, 6.45], [-1.0, 2.52, 7.04], [-1.0, 9.04, 7.13], [-3.02, 7.08, 7.69], [1.01, 7.07, 7.72], [3.13, 5.09, 8.31], [-0.94, 5.06, 8.35], [1.1, 3.08, 9.15], [1.1, 9.65, 9.12], [3.12, 7.63, 9.51], [-0.9, 7.8, 9.82], [-2.92, 5.85, 10.16], [0.96, 5.73, 10.38], [-0.97, 10.64, 10.91], [-0.97, 3.78, 11.04], [0.35, 1.42, 11.87], [1.55, 8.06, 11.71], [-1.11, 8.5, 12.57], [2.97, 6.13, 13.54], [1.07, 4.1, 12.91], [0.9, 10.55, 13.05], [-0.89, 5.99, 13.64], [-3.17, 8.03, 14.52], [1.03, 8.04, 14.41], [-1.06, 3.46, 14.92], [-1.1, 10.0, 15.02], [1.0, 5.39, 15.6], [-3.14, 5.39, 15.62], [3.05, 7.33, 16.3], [-1.07, 7.31, 16.31], [1.0, 9.3, 16.93], [1.0, 2.78, 17.01], [-1.05, 4.7, 17.57], [-1.08, 11.23, 17.59], [1.0, 6.66, 18.24], [-3.13, 6.63, 18.23], [-1.03, 8.6, 18.91], [-1.08, 2.08, 18.91], [1.01, 10.51, 19.49], [1.0, 4.02, 19.59], [3.01, 5.96, 20.18], [-0.99, 5.97, 20.17], [-3.11, 7.94, 20.76], [1.02, 7.9, 20.92], [-1.01, 9.82, 21.57], [-1.08, 3.3, 21.58], [-3.1, 5.36, 21.89], [1.02, 5.24, 22.24], [-2.44, 5.78, 12.22]]}, "run_times": ["search for forms and paths on the learned potential PET-MAD, 20 runs (74 to 109 atoms): 2 to 1,691 s each on 8 vCPUs (AMD EPYC, Intel Xeon).", "search for forms and paths on the learned potential PET-MAD (75 atoms): 2,819 s on 16 vCPUs (AMD EPYC).", "force constants on the learned potential PET-MAD, from which DFT's optimiser starts, 22 runs (74 to 75 atoms): 24 to 147 s each on 8 vCPUs (AMD EPYC, Intel Xeon).", "r²SCAN relaxations of forms, paths and saddles in the DFT code, 31 runs (74 to 75 atoms): 11 to 227 s each on one H100.", "r²SCAN single point, with a search for lower electronic states, in the DFT code, 26 runs (74 to 75 atoms): 884 to 1,699 s each on 8 vCPUs (AMD EPYC 9755, Intel Xeon 6975P-C).", "PBEsol stresses of the perfect crystal, for its lattice, in the DFT code (1 atoms): 5 s on 16 vCPUs (AMD EPYC).", "PBEsol single point, with a search for lower electronic states, in the DFT code, 8 runs (74 to 75 atoms): 434 to 728 s each on 8 vCPUs (AMD EPYC, AMD EPYC 9755).", "RPBE stresses of the perfect crystal, for its lattice, in the DFT code (1 atoms): 8 s on 16 vCPUs (AMD EPYC).", "RPBE single point, with a search for lower electronic states, in the DFT code, 8 runs (74 to 75 atoms): 456 to 963 s each on 8 vCPUs (AMD EPYC, AMD EPYC 9755).", "r²SCAN relaxations of forms, paths and saddles in the DFT code, 4 runs (108 to 109 atoms): 170 to 601 s each on 8 vCPUs (AMD EPYC, AMD EPYC 9755).", "r²SCAN single point, with a search for lower electronic states, in the DFT code, 5 runs (108 to 109 atoms): 38 to 51 s each on one H100.", "PBEsol single point, with a search for lower electronic states, in the DFT code, 4 runs (108 to 109 atoms): 25 to 32 s each on one H100.", "RPBE single point, with a search for lower electronic states, in the DFT code, 4 runs (108 to 109 atoms): 15 to 20 s each on one H100."]}